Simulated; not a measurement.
{"formula": "CaPd5In7", "space_group": "Imm2", "property": "Bader charges", "method": {"name": "r²SCAN, with Bader's analysis of the density", "program": "our DFT code", "known_error": "In our tests on over 100 crystals, our DFT code's and VASP's mean charges of an element differed by 0.01 e in the median, and by about 0.3 e at most, in perchlorates, where our DFT code's match a calculation with all the electrons."}, "notes": ["Sites are numbered by element in the order of the structure's list, and are given only where an element's atoms differ by 0.05 e or more.", "A Bader charge is not an oxidation state: in a salt it's usually smaller, and in an alloy it also counts how the atoms share the space.", "Our own script averages the atoms' charges, and gives any maximum of the density on a bond between two like atoms of a non-metal or metalloid to those atoms.", "Electrons between the atoms, as in an electride, count as an atom's unless the density has a maximum there."], "structure": {"cell": {"a": 5.738, "b": 9.657, "c": 9.329}, "sites": [["Ca", "2a", 0, 0, 0], ["Pd", "2b", 0, 0.5, 0.2574], ["Pd", "8e", 0.2471, 0.2623, 0.7386], ["In", "2a", 0, 0, 0.3502], ["In", "2a", 0, 0, 0.6637], ["In", "2b", 0, 0.5, 0.7266], ["In", "4d", 0, 0.3069, 0.4766], ["In", "4d", 0, 0.3391, 0.0078]], "relaxed_in": "r²SCAN", "starting_structure": "a calculated one from the Alexandria database"}, "values": {"mean_charges_e": {"Ca": 1.41, "Pd": -0.65, "In": 0.26}, "charges_of_unlike_sites_e": {"In1": 0.16, "In2": 0.25, "In3": 0.26, "In4": 0.28, "In5": 0.3}, "mean_basin_volumes_Å3": {"Ca": 14.6, "Pd": 19.9, "In": 20.6}}, "ground_state": {"method": "r²SCAN", "program": "our DFT code", "energy_above_hull_meV_per_atom": 66, "magnetic_order": "none"}, "run_times": {"this_property": ["Our DFT code, r²SCAN single point with Bader charges (13 atoms, 360 k-points): 15 s on 16 vCPUs (AMD EPYC)."]}}